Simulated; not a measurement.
{"material": "amorphous SiO₂/largely crystalline HfO₂ with an oxide layer of 75% Sc and 25% Mo", "family": "dipole layers between amorphous silica and largely crystalline hafnia", "design": {"dopant": "Sc", "codopant": "Mo", "share": 25}, "added_cations_1e14_per_cm2": {"Mo": 1.81, "Sc": 5.44}, "method": "Learned potentials made this structure. NEP89 quenched the two films, and PET-MAD relaxed them, and then, with every mass set to 25 u, melted the middle of the stack at 5000 K, held it at 3200 K for 4.5 ps, cooled it to 1400 K in 9 ps and then to 100 K, and relaxed it. r²SCAN at 500 eV (PAW, Γ point, dipole correction) then relaxed it for up to 12 steps, towards 0.12 eV/Å. Atoms tagged 0 stayed where the potentials put them, and those tagged 2 moved as one body. The undoped stacks' and crystalline oxides' values were calculated beforehand in the DFT code, with the same PAW files. A threshold shift is the vacuum step of a blank, which is the same stack with a layer of HfO₂, less this stack's.", "check_against_measurements": "This method missed its check: for six elements, differences between mean shifts were 0.32 V off, where 0.25 was allowed and predicting no change gives 0.44. That supports a large change's direction, and not its size. The other quantities are unchecked. No measured shift was compared for Mo. Measured with Sc alone, in other stacks: −0.05 V for a whole film of its oxide, with fixed charge taken out (Adachi et al., ECS Transactions 11(4), 157, 2007).", "limits": "There is no silicon channel, gate metal or fixed charge, and the layer was put at the interface by hand. The potentials have no explicit long-range electrostatics. PET-MAD's energies favour large dipoles more than r²SCAN's do, so it probably exaggerates differences between layers. The slab's free faces can set its gap. The melt's height is fixed by an assumed volume for each oxide, which the added thickness mostly repeats.", "note": "This is one small glass. Its step scatters from glass to glass by 0.6 to 1.2 V, depending on the layer, so only the mean of many is a prediction. A state's shares are as the DFT code divides it among the atoms, and another division would give other shares.", "zero_of_the_shifts": "The blank only adds HfO₂ to HfO₂, which should shift nothing, yet its vacuum step lies 0.26 ± 0.05 V from that of the stack with no layer, for an unknown cause. So the zero of these shifts is unsure by about that much, and those from the blank were mostly more negative than the measured ones. This layer's mean shift is negative from the blank and positive from the stack with no layer, so the calculation doesn't show which way it moves a threshold.", "threshold_shift_of_all_cells_V": {"mean": -0.052, "standard_error": 0.078, "cells": 125, "mean_from_the_stack_with_no_layer": 0.204}, "r2SCAN": {"vacuum_step_hafnia_less_silica_eV": -1.54, "slab_gap_eV": 2.684, "highest_filled_state_shares": {"Si": 0.0, "O": 0.93, "Hf": 0.06, "Mo": 0.01, "Sc": 0.0}, "lowest_empty_state_shares": {"Si": 0.01, "O": 0.38, "Hf": 0.02, "Mo": 0.56, "Sc": 0.02}, "threshold_shift_V": 0.144, "largest_force_left_eV_per_angstrom": 0.055, "dopants": {"Mo": {"effective_coordination_number": 4.35, "oxygen_bond_angstrom": 1.805, "share_of_its_oxygens_on_Si": 0.3, "share_of_its_oxygens_on_Hf": 0.5}, "Sc": {"effective_coordination_number": 4.58, "oxygen_bond_angstrom": 2.067, "share_of_its_oxygens_on_Si": 0.54, "share_of_its_oxygens_on_Hf": 0.54}}, "Si_O_Si_bridges": 39, "oxygens_on_one_Si": 18, "O_O_bonds": 0}, "structure_from_the_learned_potentials": {"cell_angstrom": [10.5, 10.5, 29.0], "elements": "Si O O Si O O O O O O O O O O Si O O O O Si O Si O Si O O O Si O O Si O Si Si O O O O O Si O O Si Si Si Si Si O O O O O O Si Si O O O Si Si Si Si O O O O O O Si Si O O O O Hf O O Hf Hf O O Hf O O O O O Hf Hf O O Hf Hf O O Hf O O O O O Hf O O O Hf Hf Hf O O Hf O O O Hf O O O O O O O O Hf O Hf Hf Hf Hf O O O O O O O O Hf Hf Hf Hf O O O O O O O O O O O Mo O Sc Sc O Mo O O O Sc Sc O O Sc Sc", "tags": "10011111001101001000000010101101100110010001010000011001001111001111100122122122222111111222112121112121222112121222112211221121211122121222111111111111111111111111111", "positions_angstrom": [[5.636, 5.199, 9.896], [6.033, 1.217, 6.296], [3.886, 8.082, 8.611], [2.108, 5.655, 13.02], [1.567, 10.422, 11.266], [1.27, 5.841, 11.672], [10.366, 0.714, 9.479], [7.243, 5.236, 10.405], [4.447, 2.524, 8.022], [1.002, 2.716, 5.259], [0.308, 2.189, 11.738], [9.07, 4.593, 12.033], [8.086, 0.843, 7.981], [1.499, 7.695, 9.746], [3.244, 1.565, 8.552], [6.092, 9.52, 7.828], [1.444, 6.301, 14.357], [9.304, 9.105, 8.03], [6.905, 5.936, 6.024], [1.547, 9.244, 5.862], [5.449, 5.414, 8.274], [9.769, 4.477, 8.491], [0.288, 3.91, 7.391], [2.596, 6.413, 5.985], [7.377, 2.714, 11.505], [10.462, 9.365, 5.583], [8.066, 10.179, 10.309], [6.982, 0.121, 6.998], [5.94, 4.889, 18.158], [5.029, 3.822, 10.434], [2.14, 1.703, 5.873], [9.639, 7.257, 10.793], [4.864, 6.9, 12.298], [4.805, 9.402, 8.799], [7.857, 9.764, 5.929], [8.966, 3.466, 9.473], [3.026, 10.212, 13.903], [8.753, 5.523, 7.801], [1.642, 5.239, 5.387], [0.956, 1.299, 10.566], [5.622, 3.816, 6.123], [9.032, 7.354, 5.966], [8.516, 5.862, 6.237], [3.131, 3.05, 13.987], [4.952, 2.414, 6.471], [6.331, 6.866, 14.788], [9.152, 8.893, 6.395], [4.192, 6.049, 5.966], [2.104, 0.169, 5.321], [2.278, 7.878, 5.28], [9.487, 4.816, 5.376], [2.414, 1.845, 9.938], [6.509, 5.437, 15.529], [5.515, 5.344, 6.638], [2.284, 7.912, 8.363], [5.565, 9.388, 10.241], [2.138, 6.531, 7.54], [2.01, 1.713, 7.51], [9.003, 10.44, 8.998], [10.367, 6.385, 14.695], [0.533, 6.56, 10.413], [8.173, 3.917, 10.836], [3.814, 0.082, 8.389], [1.738, 9.137, 7.466], [0.268, 5.326, 9.43], [4.68, 8.459, 12.584], [5.084, 6.499, 10.74], [1.966, 4.024, 13.32], [6.802, 9.773, 11.28], [0.465, 4.179, 5.801], [3.65, 2.209, 5.524], [7.56, 8.747, 12.362], [7.298, 10.03, 23.675], [2.05, 3.019, 23.692], [4.794, 6.653, 18.46], [2.05, 10.024, 23.68], [4.494, 6.516, 23.741], [7.468, 8.294, 19.664], [5.922, 3.019, 22.201], [9.738, 3.023, 23.738], [7.298, 3.026, 23.668], [0.677, 10.024, 22.208], [9.739, 6.526, 23.732], [10.045, 6.855, 16.181], [1.175, 10.047, 20.052], [4.409, 10.372, 16.073], [3.296, 3.116, 19.541], [5.021, 9.894, 17.955], [7.439, 4.876, 19.45], [2.05, 6.526, 23.691], [4.494, 3.014, 23.736], [0.68, 3.026, 22.217], [2.086, 4.635, 19.626], [6.545, 0.713, 17.713], [10.063, 4.774, 21.923], [2.12, 1.491, 19.623], [2.086, 8.272, 21.729], [8.74, 4.75, 17.832], [8.735, 9.829, 19.447], [1.82, 8.111, 12.631], [7.334, 8.274, 21.724], [10.239, 6.339, 18.105], [10.061, 8.275, 21.917], [6.152, 6.519, 20.095], [2.089, 4.776, 21.736], [8.592, 8.274, 23.306], [3.342, 1.267, 23.314], [7.52, 1.102, 19.458], [3.321, 6.311, 19.712], [7.336, 4.782, 21.72], [8.644, 9.16, 14.409], [4.493, 10.016, 23.739], [4.095, 2.826, 17.051], [9.739, 10.024, 23.732], [8.589, 1.274, 23.303], [7.333, 1.275, 21.717], [0.549, 8.292, 18.175], [6.128, 10.025, 20.012], [10.062, 1.277, 21.919], [4.806, 1.267, 21.917], [8.903, 2.515, 14.948], [4.081, 5.623, 16.843], [4.812, 4.77, 21.926], [3.342, 8.266, 23.314], [6.924, 2.983, 19.912], [1.979, 8.159, 19.582], [8.59, 4.774, 23.306], [5.071, 9.716, 14.138], [5.924, 10.02, 22.206], [0.795, 3.023, 20.132], [1.255, 1.039, 17.767], [9.624, 7.356, 13.597], [2.086, 1.279, 21.729], [4.81, 8.268, 21.923], [8.648, 6.7, 19.423], [7.299, 6.525, 23.685], [8.91, 1.486, 18.007], [0.68, 6.525, 22.214], [5.928, 6.52, 22.211], [3.345, 4.767, 23.319], [7.923, 1.216, 16.212], [2.308, 2.158, 15.027], [3.665, 0.625, 18.614], [0.801, 6.515, 20.084], [5.162, 7.929, 15.094], [4.018, 2.259, 12.929], [6.011, 0.345, 12.234], [4.28, 3.978, 14.764], [0.013, 9.98, 13.74], [7.013, 10.402, 14.76], [6.69, 3.059, 16.308], [7.674, 7.65, 15.145], [1.599, 9.733, 12.943], [9.74, 4.886, 14.561], [2.891, 1.173, 16.606], [8.361, 6.741, 12.073], [1.164, 5.037, 17.933], [5.062, 4.118, 16.44], [9.204, 10.071, 16.16], [6.228, 8.15, 18.055], [6.259, 6.447, 13.147], [5.464, 2.294, 11.633], [8.28, 4.335, 15.93], [3.613, 8.41, 18.373], [3.667, 5.996, 12.894], [10.067, 3.268, 13.295], [10.228, 10.248, 18.055]]}, "structure_after_r2SCAN": {"cell_angstrom": [10.5, 10.5, 29.0], "elements": "Si O O Si O O O O O O O O O O Si O O O O Si O Si O Si O O O Si O O Si O Si Si O O O O O Si O O Si Si Si Si Si O O O O O O Si Si O O O Si Si Si Si O O O O O O Si Si O O O O Hf O O Hf Hf O O Hf O O O O O Hf Hf O O Hf Hf O O Hf O O O O O Hf O O O Hf Hf Hf O O Hf O O O Hf O O O O O O O O Hf O Hf Hf Hf Hf O O O O O O O O Hf Hf Hf Hf O O O O O O O O O O O Mo O Sc Sc O Mo O O O Sc Sc O O Sc Sc", "tags": "10011111001101001000000010101101100110010001010000011001001111001111100122122122222111111222112121112121222112121222112211221121211122121222111111111111111111111111111", "positions_angstrom": [[5.599, 5.155, 9.875], [6.033, 1.217, 6.296], [3.886, 8.082, 8.611], [2.066, 5.586, 12.965], [1.633, 10.357, 11.174], [1.209, 5.82, 11.644], [10.386, 0.689, 9.437], [7.204, 5.18, 10.384], [4.447, 2.524, 8.022], [1.002, 2.716, 5.259], [0.315, 2.077, 11.707], [9.041, 4.516, 11.968], [8.086, 0.843, 7.981], [1.492, 7.689, 9.742], [3.244, 1.565, 8.552], [6.092, 9.52, 7.828], [1.406, 6.206, 14.313], [9.304, 9.105, 8.03], [6.905, 5.936, 6.024], [1.547, 9.244, 5.862], [5.449, 5.414, 8.274], [9.769, 4.477, 8.491], [0.288, 3.91, 7.391], [2.596, 6.413, 5.985], [7.332, 2.635, 11.423], [10.462, 9.365, 5.583], [8.083, 10.176, 10.304], [6.982, 0.121, 6.998], [5.868, 4.643, 17.94], [4.988, 3.783, 10.412], [2.14, 1.703, 5.873], [9.593, 7.234, 10.713], [4.798, 6.843, 12.216], [4.805, 9.402, 8.799], [7.857, 9.764, 5.929], [8.951, 3.44, 9.429], [2.936, 10.097, 13.911], [8.753, 5.523, 7.801], [1.642, 5.239, 5.387], [0.987, 1.241, 10.52], [5.622, 3.816, 6.123], [9.032, 7.354, 5.966], [8.516, 5.862, 6.237], [3.046, 2.906, 13.805], [4.952, 2.414, 6.471], [6.28, 6.737, 14.668], [9.152, 8.893, 6.395], [4.192, 6.049, 5.966], [2.104, 0.169, 5.321], [2.278, 7.878, 5.28], [9.487, 4.816, 5.376], [2.421, 1.856, 9.929], [6.447, 5.284, 15.36], [5.515, 5.344, 6.638], [2.284, 7.912, 8.363], [5.571, 9.373, 10.225], [2.138, 6.531, 7.54], [2.01, 1.713, 7.51], [9.009, 10.435, 8.986], [10.314, 6.255, 14.593], [0.509, 6.557, 10.383], [8.136, 3.847, 10.787], [3.814, 0.082, 8.389], [1.738, 9.137, 7.466], [0.278, 5.31, 9.414], [4.595, 8.402, 12.479], [5.02, 6.458, 10.664], [1.922, 3.953, 13.195], [6.81, 9.744, 11.245], [0.465, 4.179, 5.801], [3.65, 2.209, 5.524], [7.524, 8.664, 12.287], [7.257, 9.773, 23.452], [2.009, 2.762, 23.469], [4.73, 6.428, 18.222], [2.009, 9.767, 23.457], [4.452, 6.259, 23.518], [7.412, 8.04, 19.442], [5.881, 2.762, 21.978], [9.696, 2.766, 23.515], [7.256, 2.77, 23.445], [0.636, 9.768, 21.985], [9.698, 6.269, 23.509], [9.919, 6.706, 16.065], [1.115, 9.801, 19.835], [4.417, 10.241, 15.922], [3.231, 2.877, 19.278], [4.987, 9.689, 17.787], [7.352, 4.629, 19.237], [2.009, 6.269, 23.468], [4.452, 2.757, 23.513], [0.638, 2.769, 21.994], [2.026, 4.386, 19.392], [6.51, 0.517, 17.526], [10.022, 4.517, 21.7], [2.061, 1.249, 19.4], [2.045, 8.015, 21.505], [8.666, 4.519, 17.652], [8.671, 9.572, 19.226], [1.751, 8.04, 12.58], [7.293, 8.017, 21.5], [10.174, 6.093, 17.948], [10.02, 8.018, 21.694], [6.078, 6.277, 19.869], [2.048, 4.52, 21.512], [8.551, 8.018, 23.082], [3.301, 1.01, 23.09], [7.48, 0.868, 19.264], [3.258, 6.066, 19.463], [7.295, 4.525, 21.496], [8.605, 9.013, 14.267], [4.452, 9.76, 23.516], [4.038, 2.6, 16.81], [9.698, 9.768, 23.508], [8.548, 1.017, 23.079], [7.292, 1.018, 21.494], [0.518, 8.05, 17.975], [6.071, 9.776, 19.796], [10.02, 1.02, 21.695], [4.765, 1.01, 21.694], [8.875, 2.367, 14.791], [4.003, 5.392, 16.626], [4.77, 4.514, 21.703], [3.301, 8.009, 23.091], [6.835, 2.739, 19.716], [1.938, 7.918, 19.359], [8.548, 4.517, 23.082], [5.035, 9.614, 14.036], [5.882, 9.763, 21.983], [0.74, 2.779, 19.91], [1.202, 0.808, 17.553], [9.587, 7.218, 13.484], [2.045, 1.022, 21.506], [4.769, 8.011, 21.7], [8.584, 6.446, 19.256], [7.258, 6.268, 23.462], [8.878, 1.293, 17.864], [0.639, 6.268, 21.991], [5.887, 6.264, 21.988], [3.304, 4.51, 23.096], [7.898, 1.055, 16.063], [2.196, 2.049, 14.851], [3.602, 0.393, 18.405], [0.749, 6.266, 19.866], [5.11, 7.801, 14.971], [3.849, 2.068, 12.712], [6.011, 0.296, 12.213], [4.275, 3.772, 14.522], [-0.069, 9.918, 13.561], [6.986, 10.256, 14.648], [6.645, 2.862, 16.089], [7.623, 7.516, 15.015], [1.555, 9.668, 12.853], [9.729, 4.745, 14.456], [2.814, 0.95, 16.362], [8.31, 6.627, 11.949], [1.072, 4.778, 17.711], [5.005, 3.9, 16.226], [9.189, 9.904, 16.005], [6.177, 7.918, 17.836], [6.203, 6.371, 13.019], [5.406, 2.213, 11.546], [8.214, 4.174, 15.743], [3.574, 8.194, 18.176], [3.619, 5.934, 12.831], [10.058, 3.143, 13.229], [10.184, 10.004, 17.864]]}, "run_times": ["melt and quench of 2 cells with the learned potential PET-MAD, 64 runs (167 atoms): 2,486 to 5,265 s each on 4 vCPUs (AMD EPYC, Intel Xeon).", "r²SCAN relaxation, 127 runs (167 atoms): 100 to 968 s each on 16 vCPUs (AMD EPYC, Intel Xeon).", "HSE06 single point, 4 runs (167 atoms): 435 to 449 s each on 16 vCPUs (AMD EPYC)."]}